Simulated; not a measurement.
{"formula": "CaZn2Al3", "space_group": "P6/mmm", "property": "electric field gradients and quadrupole couplings", "method": {"name": "r²SCAN", "program": "dft", "known_error": "In our tests on 74 crystals, 83 quadrupole couplings of various elements lay typically 10% from the measured ones, and within 25% four times in five, though small ones can be far off."}, "notes": ["The gradients are for atoms at rest. Vzz is the tensor's principal value of largest size. A coupling is the size of eQVzz/h, for the isotope's tabulated quadrupole moment Q (Stone, IAEA, INDC(NDS)-0833, 2021)."], "caution": "Some of these results are doubtful; see the notes after them.", "values": {"sites": {"Ca": {"Vzz_1e21_V_per_m2": 0.71, "asymmetry": 0.0, "isotope": "43Ca", "quadrupole_coupling_size_MHz": 0.702, "highest_NQR_line_MHz": 0.15}, "Zn": {"Vzz_1e21_V_per_m2": -4.12, "asymmetry": 0.0, "isotope": "67Zn", "quadrupole_coupling_size_MHz": 12.2, "highest_NQR_line_MHz": 3.65}, "Al": {"Vzz_1e21_V_per_m2": 0.25, "asymmetry": 0.1, "Vzz_axis": "at right angles to c", "isotope": "27Al", "quadrupole_coupling_size_MHz": 0.892, "highest_NQR_line_MHz": 0.267}}}, "structure": {"cell": {"a": 5.554, "c": 4.178}, "sites": [["Ca", "1a", 0, 0, 0], ["Zn", "2c", "1/3", "2/3", 0], ["Al", "3g", 0.5, 0, 0.5]], "relaxed_in": "r²SCAN", "starting_structure": "a calculated one from the Alexandria database"}, "ground_state": {"method": "r²SCAN", "program": "dft", "energy_above_hull_meV_per_atom": 63, "magnetic_order": "none"}, "notes_on_the_results": {"notes": ["At Al, a coarser mesh of k-points changes the gradient by 9%.", "Among the atoms of Al, Vzz lies along 3 different directions.", "By Löwdin's projections, Al's p orbital along the axis of Vzz holds 0.77 electrons, and the two across it 0.97 each on average. These counts move charge from anions to cations, so they compare only between sites with like neighbours, and to about 0.03 electron. In our tests such counts followed large changes of a gradient, but not always those of about 10%.", "At Ca and Zn, a coarser mesh of k-points may change the gradient by up to a quarter, or by 0.04 × 10²¹ V/m² where it is small."]}, "run_times": {"this_property": ["r²SCAN single point with electric field gradients (6 atoms, 4,500 k-points): 6 s on 16 vCPUs (AMD EPYC).", "r²SCAN single point with electric field gradients (6 atoms, 2,160 k-points): 6 s on 4 vCPUs (AMD EPYC).", "r²SCAN single point (6 atoms, 972 k-points): 5 s on 4 vCPUs (AMD EPYC).", "Together these used 2.3 vCPU-minutes."]}}